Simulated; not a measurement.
{"series": "The Al–Zr system: Hall coefficients", "what_changes": "the structure, and the share of Zr where the formulas differ", "about": "These values are gathered from the members' own records, and the series may have further members that aren't given here. A pair of members is compared in the methods that have both. The methods disagree on it if two put it in opposite orders, each by more than any stated margin, and it's otherwise too close to tell if one is within that margin. Signs are counted likewise. A percentage is null where the mean size is within the margin. Agreement between methods doesn't show that they're right.", "quantities": [{"quantity": "the mean weak-field Hall coefficient at 295 K, for equal mean free paths, in 1e-10 m³/C", "methods_and_checks": ["Plane-wave PAW DFT, on perfect crystals at zero pressure, some of which may really be disordered, or stable only at another pressure or temperature. The main method is r²SCAN. Every method takes the main one's 0 K lattice. The transport is semiclassical, and the scattering isn't calculated: all states are assumed to have equal paths. The mean is a third of the Hall tensor's trace, and is negative for electrons. Our Hall coefficients missed their lab check, which was fixed beforehand for equal paths. In 15 nonmagnetic compounds at room temperature, two of them silicides and none an aluminide, the main method's differed from the measured ones by a median 59%, with one sign wrong, and 5 of 14 elements' signs were wrong too. For equal times the compounds' differed by 57%, with no sign wrong. With the phonons' own scattering they differed by 39%, with no sign wrong, in the 14 that gave a value. Most of the measurements are of films or were read off figures, and three doubtful ones were left out. Other studies of three of our worst misses, which we looked for only afterwards, differ from those used by up to tenfold and lie nearer to ours, so these figures may overstate our errors up to twofold."], "members": [{"member": "Al3Zr (I4/mmm)", "note": "For a field along at least one axis, the Hall coefficient's sign depends on the scattering.", "r²SCAN": -1.0, "PBEsol": -1.14, "LAK": -0.98, "HSE06": -0.889, "r²SCAN with spin–orbit coupling": -0.997}, {"member": "Al3Zr (Pm-3m)", "r²SCAN": -2.42, "PBEsol": -2.42, "LAK": -2.46, "HSE06": -2.45, "r²SCAN with spin–orbit coupling": -2.43}, {"member": "Zr2Al3 (Fdd2)", "note": "In HSE06 the program warned of a possible lower state, with a gap or unpaired spins, though true metals can get that warning too. None was searched for. In r²SCAN its ρλ differs 2-fold between directions, so a polycrystal's Hall coefficient can lie far from this mean.", "r²SCAN": 4.66, "PBEsol": 4.85, "LAK": 4.47, "HSE06": 4.55, "r²SCAN with spin–orbit coupling": 4.63}, {"member": "ZrAl (Cmcm)", "note": "In HSE06 the program warned of a possible lower state, with a gap or unpaired spins, though true metals can get that warning too. None was searched for. In r²SCAN its ρλ differs 3-fold between directions, so a polycrystal's Hall coefficient can lie far from this mean.", "r²SCAN": 4.93, "PBEsol": 4.95, "LAK": 4.84, "HSE06": 4.96, "r²SCAN with spin–orbit coupling": 4.94}, {"member": "Zr5Al4 (P6_3/mcm)", "note": "In HSE06 the program warned of a possible lower state, with a gap or unpaired spins, though true metals can get that warning too. None was searched for. In r²SCAN its ρλ differs 2.5-fold between directions, so a polycrystal's Hall coefficient can lie far from this mean.", "r²SCAN": 3.44, "PBEsol": 3.43, "LAK": 3.45, "HSE06": 2.03, "r²SCAN with spin–orbit coupling": 3.48}, {"member": "Zr4Al3 (P6/mmm)", "note": "At 0 K, finer settings move r²SCAN's Hall tensor for equal paths by over 5% of its largest component.", "r²SCAN": 3.01, "PBEsol": 3.56, "LAK": 2.17, "HSE06": 1.88, "r²SCAN with spin–orbit coupling": 3.09}, {"member": "Zr3Al2 (P4_2/mnm)", "note": "In HSE06 the program warned of a possible lower state, with a gap or unpaired spins, though true metals can get that warning too. None was searched for. In r²SCAN its ρλ differs 2.2-fold between directions, so a polycrystal's Hall coefficient can lie far from this mean.", "r²SCAN": 2.36, "PBEsol": 1.58, "LAK": 2.53, "HSE06": 3.02, "r²SCAN with spin–orbit coupling": 2.34}, {"member": "Zr2Al (I4/mcm)", "note": "In HSE06 the program warned of a possible lower state, with a gap or unpaired spins, though true metals can get that warning too. None was searched for. In r²SCAN its bands' parts of the mean Hall coefficient for equal paths nearly cancel, so unequal scattering could change even its sign.", "r²SCAN": 1.45, "PBEsol": 1.67, "LAK": 0.979, "HSE06": 0.819, "r²SCAN with spin–orbit coupling": 1.53}, {"member": "Zr2Al (P6_3/mmc)", "note": "In HSE06 the program warned of a possible lower state, with a gap or unpaired spins, though true metals can get that warning too. None was searched for. For a field along at least one axis, the Hall coefficient's sign depends on the scattering.", "r²SCAN": 1.15, "PBEsol": 0.869, "LAK": 1.46, "HSE06": 1.46, "r²SCAN with spin–orbit coupling": 1.1}, {"member": "Zr3Al (Pm-3m)", "note": "In HSE06 the program warned of a possible lower state, with a gap or unpaired spins, though true metals can get that warning too. None was searched for. The mean Hall coefficient's sign depends on the scattering: r²SCAN's for equal paths is the opposite of that for the phonons' own scattering in PBEsol, and so may be wrong.", "r²SCAN": 3.45, "PBEsol": 2.26, "LAK": 3.19, "HSE06": 3.12, "r²SCAN with spin–orbit coupling": 3.45}], "agreement": {"margin": 0.05, "all methods": {"on_each_member's_sign": {"agree": 10, "disagree": 0}, "on_each_pair's_order": {"agree": 38, "disagree": 7}}, "PBEsol against r²SCAN": {"on_each_member's_sign": {"agree": 10, "disagree": 0}, "on_each_pair's_order": {"agree": 41, "disagree": 3, "too_close_to_tell": 1}, "mean_difference": -0.142, "mean_absolute_difference_as_percent_of_the_mean_size": 12.1, "mean_absolute_difference_in_changes_between_members_as_percent_of_their_mean_size": 20.6}, "LAK against r²SCAN": {"on_each_member's_sign": {"agree": 10, "disagree": 0}, "on_each_pair's_order": {"agree": 42, "disagree": 2, "too_close_to_tell": 1}, "mean_difference": -0.138, "mean_absolute_difference_as_percent_of_the_mean_size": 8.6, "mean_absolute_difference_in_changes_between_members_as_percent_of_their_mean_size": 13.6}, "HSE06 against r²SCAN": {"on_each_member's_sign": {"agree": 10, "disagree": 0}, "on_each_pair's_order": {"agree": 41, "disagree": 3, "too_close_to_tell": 1}, "mean_difference": -0.253, "mean_absolute_difference_as_percent_of_the_mean_size": 17.1, "mean_absolute_difference_in_changes_between_members_as_percent_of_their_mean_size": 27.1}, "r²SCAN with spin–orbit coupling against r²SCAN": {"on_each_member's_sign": {"agree": 10, "disagree": 0}, "on_each_pair's_order": {"agree": 44, "disagree": 0, "too_close_to_tell": 1}, "mean_difference": 0.0103, "mean_absolute_difference_as_percent_of_the_mean_size": 1.2, "mean_absolute_difference_in_changes_between_members_as_percent_of_their_mean_size": 1.9}}}, {"quantity": "the mean weak-field Hall coefficient at 295 K, for equal relaxation times, in 1e-10 m³/C", "methods_and_checks": ["Plane-wave PAW DFT, on perfect crystals at zero pressure, some of which may really be disordered, or stable only at another pressure or temperature. The main method is r²SCAN. Every method takes the main one's 0 K lattice. The transport is semiclassical, and the scattering isn't calculated: all states are assumed to have equal times. The mean is a third of the Hall tensor's trace, and is negative for electrons. Our Hall coefficients missed their lab check, which was fixed beforehand for equal paths. In 15 nonmagnetic compounds at room temperature, two of them silicides and none an aluminide, the main method's differed from the measured ones by a median 59%, with one sign wrong, and 5 of 14 elements' signs were wrong too. For equal times the compounds' differed by 57%, with no sign wrong. With the phonons' own scattering they differed by 39%, with no sign wrong, in the 14 that gave a value. Most of the measurements are of films or were read off figures, and three doubtful ones were left out. Other studies of three of our worst misses, which we looked for only afterwards, differ from those used by up to tenfold and lie nearer to ours, so these figures may overstate our errors up to twofold."], "members": [{"member": "Al3Zr (I4/mmm)", "note": "For a field along at least one axis, the Hall coefficient's sign depends on the scattering.", "r²SCAN": -3.71, "PBEsol": -3.82, "LAK": -3.73, "HSE06": -3.43, "r²SCAN with spin–orbit coupling": -3.7}, {"member": "Al3Zr (Pm-3m)", "r²SCAN": -2.13, "PBEsol": -2.11, "LAK": -2.17, "HSE06": -2.12, "r²SCAN with spin–orbit coupling": -2.15}, {"member": "Zr2Al3 (Fdd2)", "note": "In HSE06 the program warned of a possible lower state, with a gap or unpaired spins, though true metals can get that warning too. None was searched for. In r²SCAN its ρλ differs 2-fold between directions, so a polycrystal's Hall coefficient can lie far from this mean.", "r²SCAN": 4.02, "PBEsol": 4.15, "LAK": 3.86, "HSE06": 3.94, "r²SCAN with spin–orbit coupling": 3.95}, {"member": "ZrAl (Cmcm)", "note": "In HSE06 the program warned of a possible lower state, with a gap or unpaired spins, though true metals can get that warning too. None was searched for. In r²SCAN its ρλ differs 3-fold between directions, so a polycrystal's Hall coefficient can lie far from this mean.", "r²SCAN": 4.31, "PBEsol": 4.43, "LAK": 4.23, "HSE06": 4.38, "r²SCAN with spin–orbit coupling": 4.29}, {"member": "Zr5Al4 (P6_3/mcm)", "note": "In HSE06 the program warned of a possible lower state, with a gap or unpaired spins, though true metals can get that warning too. None was searched for. In r²SCAN its ρλ differs 2.5-fold between directions, so a polycrystal's Hall coefficient can lie far from this mean.", "r²SCAN": 3.51, "PBEsol": 4.2, "LAK": 3.41, "HSE06": 2.36, "r²SCAN with spin–orbit coupling": 3.73}, {"member": "Zr4Al3 (P6/mmm)", "note": "At 0 K, finer settings move r²SCAN's Hall tensor for equal paths by over 5% of its largest component.", "r²SCAN": 3.11, "PBEsol": 4.11, "LAK": 2.53, "HSE06": 2.5, "r²SCAN with spin–orbit coupling": 3.17}, {"member": "Zr3Al2 (P4_2/mnm)", "note": "In HSE06 the program warned of a possible lower state, with a gap or unpaired spins, though true metals can get that warning too. None was searched for. In r²SCAN its ρλ differs 2.2-fold between directions, so a polycrystal's Hall coefficient can lie far from this mean.", "r²SCAN": 2.56, "PBEsol": 2.22, "LAK": 2.83, "HSE06": 3.19, "r²SCAN with spin–orbit coupling": 2.56}, {"member": "Zr2Al (I4/mcm)", "note": "In HSE06 the program warned of a possible lower state, with a gap or unpaired spins, though true metals can get that warning too. None was searched for. In r²SCAN its bands' parts of the mean Hall coefficient for equal paths nearly cancel, so unequal scattering could change even its sign.", "r²SCAN": 1.91, "PBEsol": 2.13, "LAK": 1.81, "HSE06": 1.89, "r²SCAN with spin–orbit coupling": 1.96}, {"member": "Zr2Al (P6_3/mmc)", "note": "In HSE06 the program warned of a possible lower state, with a gap or unpaired spins, though true metals can get that warning too. None was searched for. For a field along at least one axis, the Hall coefficient's sign depends on the scattering.", "r²SCAN": 1.45, "PBEsol": 1.27, "LAK": 1.76, "HSE06": 1.77, "r²SCAN with spin–orbit coupling": 1.43}, {"member": "Zr3Al (Pm-3m)", "note": "In HSE06 the program warned of a possible lower state, with a gap or unpaired spins, though true metals can get that warning too. None was searched for. The mean Hall coefficient's sign depends on the scattering: r²SCAN's for equal paths is the opposite of that for the phonons' own scattering in PBEsol, and so may be wrong.", "r²SCAN": 2.05, "PBEsol": 1.08, "LAK": 1.9, "HSE06": 1.91, "r²SCAN with spin–orbit coupling": 2.08}], "agreement": {"margin": 0.05, "all methods": {"on_each_member's_sign": {"agree": 10, "disagree": 0}, "on_each_pair's_order": {"agree": 37, "disagree": 5, "too_close_to_tell": 3}}, "PBEsol against r²SCAN": {"on_each_member's_sign": {"agree": 10, "disagree": 0}, "on_each_pair's_order": {"agree": 41, "disagree": 2, "too_close_to_tell": 2}, "mean_difference": 0.058, "mean_absolute_difference_as_percent_of_the_mean_size": 13.1, "mean_absolute_difference_in_changes_between_members_as_percent_of_their_mean_size": 21.4}, "LAK against r²SCAN": {"on_each_member's_sign": {"agree": 10, "disagree": 0}, "on_each_pair's_order": {"agree": 43, "disagree": 1, "too_close_to_tell": 1}, "mean_difference": -0.065, "mean_absolute_difference_as_percent_of_the_mean_size": 6.3, "mean_absolute_difference_in_changes_between_members_as_percent_of_their_mean_size": 9.2}, "HSE06 against r²SCAN": {"on_each_member's_sign": {"agree": 10, "disagree": 0}, "on_each_pair's_order": {"agree": 41, "disagree": 3, "too_close_to_tell": 1}, "mean_difference": -0.069, "mean_absolute_difference_as_percent_of_the_mean_size": 11.5, "mean_absolute_difference_in_changes_between_members_as_percent_of_their_mean_size": 19.4}, "r²SCAN with spin–orbit coupling against r²SCAN": {"on_each_member's_sign": {"agree": 10, "disagree": 0}, "on_each_pair's_order": {"agree": 45, "disagree": 0}, "mean_difference": 0.024, "mean_absolute_difference_as_percent_of_the_mean_size": 1.7, "mean_absolute_difference_in_changes_between_members_as_percent_of_their_mean_size": 2.8}}}, {"quantity": "the mean weak-field Hall coefficient at 295 K, for the phonons' own scattering, in 1e-10 m³/C", "methods_and_checks": ["Plane-wave PAW DFT, on perfect crystals at zero pressure, some of which may really be disordered, or stable only at another pressure or temperature. The main method is r²SCAN. The linearised Boltzmann equation was solved at 295 K, at each functional's own 0 K lattice and without spin–orbit coupling, with harmonic phonons and their couplings from density-functional perturbation theory. It leaves out thermal expansion, anharmonicity, defects and all other scattering. The mean is a third of the Hall tensor's trace, and is negative for electrons. Our Hall coefficients missed their lab check, which was fixed beforehand for equal paths. In 15 nonmagnetic compounds at room temperature, two of them silicides and none an aluminide, the main method's differed from the measured ones by a median 59%, with one sign wrong, and 5 of 14 elements' signs were wrong too. For equal times the compounds' differed by 57%, with no sign wrong. With the phonons' own scattering they differed by 39%, with no sign wrong, in the 14 that gave a value. Most of the measurements are of films or were read off figures, and three doubtful ones were left out. Other studies of three of our worst misses, which we looked for only afterwards, differ from those used by up to tenfold and lie nearer to ours, so these figures may overstate our errors up to twofold."], "members": [{"member": "Al3Zr (I4/mmm)", "r²SCAN": -1.76}, {"member": "Al3Zr (Pm-3m)", "r²SCAN": -1.12, "PBEsol": -1.26, "RPBE": -1.46}, {"member": "ZrAl (Cmcm)", "note": "In HSE06 the program warned of a possible lower state, with a gap or unpaired spins, though true metals can get that warning too. None was searched for. In r²SCAN its ρλ differs 3-fold between directions, so a polycrystal's Hall coefficient can lie far from this mean.", "r²SCAN": 5.33, "PBEsol": 5.23, "RPBE": 5.37}, {"member": "Zr4Al3 (P6/mmm)", "r²SCAN": 2.71}, {"member": "Zr2Al (I4/mcm)", "note": "In HSE06 the program warned of a possible lower state, with a gap or unpaired spins, though true metals can get that warning too. None was searched for.", "r²SCAN": 1.8}, {"member": "Zr2Al (P6_3/mmc)", "note": "In HSE06 the program warned of a possible lower state, with a gap or unpaired spins, though true metals can get that warning too. None was searched for.", "r²SCAN": 2.17}, {"member": "Zr3Al (Pm-3m)", "note": "In HSE06 the program warned of a possible lower state, with a gap or unpaired spins, though true metals can get that warning too. None was searched for. In PBEsol the program puts the Hall tensor's numerical error at over 5%. With the phonons' scattering, the methods disagree on the mean Hall coefficient's sign.", "r²SCAN": 1.27, "PBEsol": -0.089, "RPBE": 0.946}], "agreement": {"margin": 0.05, "all methods": {"on_each_member's_sign": {"agree": 2, "disagree": 1}, "on_each_pair's_order": {"agree": 3, "disagree": 0}}, "PBEsol against r²SCAN": {"on_each_member's_sign": {"agree": 2, "disagree": 1}, "on_each_pair's_order": {"agree": 3, "disagree": 0}, "mean_difference": -0.533, "mean_absolute_difference_as_percent_of_the_mean_size": 20.7, "mean_absolute_difference_in_changes_between_members_as_percent_of_their_mean_size": 19.5}, "RPBE against r²SCAN": {"on_each_member's_sign": {"agree": 3, "disagree": 0}, "on_each_pair's_order": {"agree": 3, "disagree": 0}, "mean_difference": -0.208, "mean_absolute_difference_as_percent_of_the_mean_size": 9.1, "mean_absolute_difference_in_changes_between_members_as_percent_of_their_mean_size": 5.9}}}, {"quantity": "the transverse magnetoresistance at 295 K, in 10 T and for a path of 10 nm, in %", "methods_and_checks": ["Plane-wave PAW DFT, on perfect crystals at zero pressure, some of which may really be disordered, or stable only at another pressure or temperature. The main method is r²SCAN. Every method takes the main one's 0 K lattice. The transport is semiclassical, and the scattering isn't calculated: all states are assumed to have equal paths. It's a mean over three axes at right angles, and has no lab check."], "members": [{"member": "Al3Zr (I4/mmm)", "r²SCAN": 1.2, "PBEsol": 1.2, "LAK": 1.1, "HSE06": 1.1, "r²SCAN with spin–orbit coupling": 1.2}, {"member": "Al3Zr (Pm-3m)", "r²SCAN": 1.0, "PBEsol": 1.0, "LAK": 1.1, "HSE06": 1.1, "r²SCAN with spin–orbit coupling": 1.0}, {"member": "Zr2Al3 (Fdd2)", "note": "In HSE06 the program warned of a possible lower state, with a gap or unpaired spins, though true metals can get that warning too. None was searched for.", "r²SCAN": 1.5, "PBEsol": 1.5, "LAK": 1.5, "HSE06": 1.4, "r²SCAN with spin–orbit coupling": 1.5}, {"member": "ZrAl (Cmcm)", "note": "In HSE06 the program warned of a possible lower state, with a gap or unpaired spins, though true metals can get that warning too. None was searched for.", "r²SCAN": 0.8, "PBEsol": 0.86, "LAK": 0.74, "HSE06": 0.67, "r²SCAN with spin–orbit coupling": 0.83}, {"member": "Zr5Al4 (P6_3/mcm)", "note": "In HSE06 the program warned of a possible lower state, with a gap or unpaired spins, though true metals can get that warning too. None was searched for.", "r²SCAN": 3.3, "PBEsol": 3.4, "LAK": 3.4, "HSE06": 3.3, "r²SCAN with spin–orbit coupling": 3.3}, {"member": "Zr4Al3 (P6/mmm)", "r²SCAN": 1.9, "PBEsol": 2.0, "LAK": 1.9, "HSE06": 1.9, "r²SCAN with spin–orbit coupling": 1.9}, {"member": "Zr3Al2 (P4_2/mnm)", "note": "In HSE06 the program warned of a possible lower state, with a gap or unpaired spins, though true metals can get that warning too. None was searched for.", "r²SCAN": 3.9, "PBEsol": 3.9, "LAK": 4.0, "HSE06": 3.4, "r²SCAN with spin–orbit coupling": 4.4}, {"member": "Zr2Al (I4/mcm)", "note": "In HSE06 the program warned of a possible lower state, with a gap or unpaired spins, though true metals can get that warning too. None was searched for.", "r²SCAN": 3.0, "PBEsol": 3.0, "LAK": 3.0, "HSE06": 2.9, "r²SCAN with spin–orbit coupling": 2.9}, {"member": "Zr2Al (P6_3/mmc)", "note": "In HSE06 the program warned of a possible lower state, with a gap or unpaired spins, though true metals can get that warning too. None was searched for.", "r²SCAN": 0.94, "PBEsol": 0.93, "LAK": 0.85, "HSE06": 0.83, "r²SCAN with spin–orbit coupling": 1.0}, {"member": "Zr3Al (Pm-3m)", "note": "In HSE06 the program warned of a possible lower state, with a gap or unpaired spins, though true metals can get that warning too. None was searched for.", "r²SCAN": 1.5, "PBEsol": 1.7, "LAK": 1.4, "HSE06": 1.4, "r²SCAN with spin–orbit coupling": 1.5}], "agreement": {"margin": 0.01, "all methods": {"on_each_member's_sign": {"agree": 10, "disagree": 0}, "on_each_pair's_order": {"agree": 42, "disagree": 1, "too_close_to_tell": 2}}, "PBEsol against r²SCAN": {"on_each_member's_sign": {"agree": 10, "disagree": 0}, "on_each_pair's_order": {"agree": 44, "disagree": 0, "too_close_to_tell": 1}, "mean_difference": 0.045, "mean_absolute_difference_as_percent_of_the_mean_size": 2.5, "mean_absolute_difference_in_changes_between_members_as_percent_of_their_mean_size": 5.8}, "LAK against r²SCAN": {"on_each_member's_sign": {"agree": 10, "disagree": 0}, "on_each_pair's_order": {"agree": 43, "disagree": 0, "too_close_to_tell": 2}, "mean_difference": -0.005, "mean_absolute_difference_as_percent_of_the_mean_size": 3.4, "mean_absolute_difference_in_changes_between_members_as_percent_of_their_mean_size": 7.7}, "HSE06 against r²SCAN": {"on_each_member's_sign": {"agree": 10, "disagree": 0}, "on_each_pair's_order": {"agree": 43, "disagree": 0, "too_close_to_tell": 2}, "mean_difference": -0.104, "mean_absolute_difference_as_percent_of_the_mean_size": 6.5, "mean_absolute_difference_in_changes_between_members_as_percent_of_their_mean_size": 12.1}, "r²SCAN with spin–orbit coupling against r²SCAN": {"on_each_member's_sign": {"agree": 10, "disagree": 0}, "on_each_pair's_order": {"agree": 43, "disagree": 0, "too_close_to_tell": 2}, "mean_difference": 0.049, "mean_absolute_difference_as_percent_of_the_mean_size": 3.6, "mean_absolute_difference_in_changes_between_members_as_percent_of_their_mean_size": 10.6}}}]}